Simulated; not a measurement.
{"formula": "Cs2PuO2F4", "space_group": "C2/m", "property": "relaxed structure and formation energy", "method": {"name": "r²SCAN+U (U = 1 eV on Pu)", "program": "dft", "known_error": "On 18 oxides and halides of Np and Pu in our tests, each left out of the fit of its elements' energies, it missed measured formation enthalpies by 0.04 eV per atom on average, but, partly against estimated enthalpies, it put some halides 0.05 to 0.27 too low."}, "notes": ["A learned potential took the relaxation's first steps, and DFT finished it. No distortion of lower symmetry was looked for, except any that an order of spins or orbitals brings, so the crystal may be unstable against one.", "The values with spin–orbit coupling rest on a further run, with no atom moved and the spins started along c. All the others leave it out.", "The hull is built from a list of measured and predicted phases of these elements, in the same method. Most of those were relaxed by a learned potential and then loosely by DFT, which in a few left the potential's cell as it was.", "The energies of the metals with a U, and of O₂, F₂ and Cl₂, each have a shift that is fitted to measured formation enthalpies.", "The density takes Pu's mass number as 244.", "The formation energy is relative to bcc Cs, Pu's fitted energy, O₂'s fitted energy and F₂'s fitted energy.", "Our list of phases has no other structure of this formula, so none was compared.", "The moments on plutonium are the spins alone, without the orbital moment, which opposes the spin and is usually as large or larger. The real moments on plutonium, and their order, may be quite different, or they may vanish.", "Plutonium has no stable isotope, so this crystal is radioactive.", "The formation energy isn't corrected for spin–orbit coupling.", "In our tests on NpO₂ and PuO₂, the gap in r²SCAN+U was 0.9 to 1.4 eV too narrow (against the measured gaps in McCleskey et al., J. Appl. Phys. 113, 013515, 2013).", "r²SCAN+U can choose the wrong magnetic order, or give one to a crystal that really has none."], "caution": "Some of these results are doubtful; see the notes after them.", "values": {"formation_energy_eV_per_atom": -3.079, "energy_above_hull_meV_per_atom": 0, "band_gap_eV": 2.37, "gap_is_direct": false, "least_direct_gap_eV": 2.39, "density_g_per_cm3": 5.63, "volume_Å3_per_atom": 20.25, "magnetic_order": "ferromagnetic", "kind_of_order_is_decided_in_this_method": false, "net_moment_μB_per_formula_unit": 2.0, "band_gap_with_spin_orbit_eV": 2.3, "dimensions_of_bonding": 3, "is_polar": false, "nearest_neighbours_Å": {"Pu–O": 1.77, "Pu–F": 2.21, "Cs–F": 3.05}, "neighbours": {"Cs": "8 F at 3.05 to 3.30 Å and 4 O (1 at 3.29, 2 at 3.40 and 1 at 3.53 Å) [distorted CsF₈O₄ anticuboctahedron]", "Pu": "2 O at 1.77 Å (180° apart) and 4 F at 2.21 Å [PuO₂F₄ octahedron, uneven bonds, angles 85 to 95°]", "O": "1 Pu at 1.77 Å and 4 Cs (1 at 3.29, 2 at 3.40 and 1 at 3.53 Å)", "F": "1 Pu at 2.21 Å and 4 Cs at 3.05 to 3.30 Å"}, "lowest_mixture_of_other_formulas": [{"formula": "Cs3PuF7", "space_group": "Cm", "share_of_atoms": 0.698, "formation_energy_eV_per_atom": -3.447, "structure_is_by_analogy": true}, {"formula": "CsPuO4", "space_group": "P2_1/c", "share_of_atoms": 0.191, "formation_energy_eV_per_atom": -2.352, "structure_is_by_analogy": true}, {"formula": "O2", "share_of_atoms": 0.064}, {"formula": "PuO2", "space_group": "Fm-3m", "share_of_atoms": 0.048, "formation_energy_eV_per_atom": -3.613, "structure_is_from": "the Materials Project"}], "energy_above_that_mixture_meV_per_atom": -51}, "structure": {"cell": {"a": 11.016, "b": 6.718, "c": 4.926, "beta": 90.91}, "sites": [["Cs", "4i", 0.3395, 0, 0.7018], ["Pu", "2a", 0, 0, 0], ["O", "4i", 0.1255, 0, 0.2277], ["F", "8j", 0.0927, 0.2424, 0.7831]], "relaxed_in": "r²SCAN+U (U = 1 eV on Pu)", "before_relaxation": {"source": "a calculated one, made by putting other elements into a structure from the Materials Project or the Crystallography Open Database and relaxing it with the learned potential PET-OMat", "space_group": "C2/m", "cell": {"a": 11.272, "b": 6.665, "c": 5.196, "beta": 90.15}, "sites": [["Cs", "4i", 0.337, 0, 0.6941], ["Pu", "2a", 0, 0, 0], ["O", "4i", 0.1249, 0, 0.2198], ["F", "8j", 0.0885, 0.24, 0.785]]}}, "notes_on_the_results": {"notes": ["The lowest orders that were compared lie within 1 meV per magnetic atom of each other, so in this method the crystal would order only below about 10 K, if at all, unless other pairs of spins couple more strongly.", "The magnetic order is undecided, since the lowest states are too close to rank with confidence.", "Occupations of the f shells' natural orbitals, out of 1 for each spin, with U = 1 eV on Pu: Pu, majority 0.99 × 2, 0.67, 0.34, 0.33, 0.10 × 2 and minority 0.60, 0.25 × 2, 0.10, 0.09, 0.05, 0.00. These 5f orbitals are found without spin–orbit coupling, which would mix them, so the real states are combinations of them.", "The electrons with a U may settle in several states, and this is the lowest that a search found in this cell.", "The band gap is indirect, from the zone-boundary point k = (1, 0, −0.5) to the zone-boundary point k = (0.5, 0.5, 0). Both edges of the gap belong to the majority spin. The least direct gap within one spin lies at the zone-boundary point k = (0.5, 0.5, −0.5). Here k is in the reciprocal axes of the conventional cell."]}, "run_times": {"relaxation_and_ground_state": ["The learned potential PET-OMat, first guess at the structure, which DFT may not use (9 atoms): 7 s on 4 vCPUs (AMD EPYC).", "r²SCAN+U single point, 12 runs: from 10 s (9 atoms, 32 k-points, light settings) to 59 s (9 atoms, 48 k-points, spin-polarised) on 4 vCPUs (Intel Xeon), summing to 5.2 min.", "r²SCAN+U single point, 5 runs (spin-polarised): from 7 s (18 atoms, 24 k-points, light settings) to 32 s (9 atoms, 48 k-points) on 16 vCPUs, summing to 1.7 min.", "r²SCAN+U search for the lowest filling of the orbitals, 2 runs (9 atoms, 18 k-points, spin-polarised, light settings): 15 to 36 s each on 4 vCPUs (Intel Xeon).", "r²SCAN+U relaxation (9 atoms, 48 k-points, spin-polarised, 10 steps): 34 s on 16 vCPUs (AMD EPYC).", "r²SCAN+U single point with band energies, 2 runs (9 atoms, 192 k-points, spin-polarised): 15 s (bands at 108 k-points) and 42 s (bands at 49 k-points) on 16 vCPUs.", "r²SCAN+U single point with band energies (9 atoms, 32 k-points, bands at 15 k-points, spin-polarised): 18 s on 4 vCPUs (Intel Xeon).", "r²SCAN+U+SOC single point with band energies (9 atoms, 32 k-points, bands at 15 k-points): 30 s on 16 vCPUs (Intel Xeon).", "Together these used 85 vCPU-minutes."]}}